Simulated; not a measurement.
{"formula": "NaSbS2", "space_group": "C2/c", "property": "surface energy and band edges", "of": {"face": "(0 1 0)", "termination": "Na, with Sb at 0.27 Å beneath it as cut"}, "method": {"name": "r²SCAN on a slab, with HSE06 for the band edges that are marked so", "program": "dft", "known_error": "In our tests on ten faces, ionisation energies were on average 0.4 eV off in HSE06 and 0.8 in r²SCAN, and up to 1.1 and 1.7 too low (MgO), and seven faces' affinities 0.3 and 0.4 eV off on average, and up to 0.9 and 1.2; the surface energy is untested."}, "notes": ["The cut breaks 8.5 Na–S (2.97 Å) bonds per nm², for the two new faces together.", "The slab is bare and stoichiometric. A learned potential (PET-OMat) chose its cut and starting positions, from which r²SCAN relaxed it, with its middle held. A reconstruction may have been missed.", "The values leave out spin–orbit coupling.", "The remaining notes are on the crystal's structure and ground state.", "The gap in r²SCAN is typically 20 to 30% too narrow, by our tests."], "values": {"surface_energy_J_per_m2": 0.22, "ionisation_energy_eV": 4.47, "electron_affinity_eV": 3.26, "ionisation_energy_hse06_eV": 4.69, "electron_affinity_hse06_eV": 3.11, "gap_at_face_eV": 1.2, "tensile_surface_stress_averaged_over_directions_N_per_m": 0.2, "outer_atoms_move_out_from_slab_middle_A": {"Na": -0.27}}, "structure": {"cell": {"a": 8.285, "b": 8.328, "c": 6.863, "beta": 124.58}, "sites": [["Na", "4e", 0, 0.1343, 0.25], ["Sb", "4e", 0, 0.6015, 0.25], ["S", "8f", 0.2213, 0.4114, 0.2407]], "relaxed_in": "r²SCAN", "starting_structure": "a measured one from the Crystallography Open Database", "slab": {"atoms": 40, "thickness_A": 20.8, "surface_cell": {"a": 6.86, "b": 7.16, "gamma": 107.6}}}, "ground_state": {"method": "r²SCAN", "program": "dft", "energy_above_hull_meV_per_atom": 0, "magnetic_order": "none"}, "notes_on_the_results": {"notes": ["The remaining notes are on the crystal's structure and ground state.", "The crystal's relaxation began in space group P-1 with 8 atoms in the primitive cell, and ended within 0.03 Å of the higher symmetry of space group C2/c."]}, "run_times": {"this_property": ["The learned potential PET-OMat, first guess at the structure, which DFT may not use (8 atoms): 13 s on 4 vCPUs (AMD EPYC).", "The learned potential PET-OMat, screening and relaxations of candidate slabs, 3 runs (at most 128 atoms): from 35 s (1 face) to 2.3 min (13 faces) on 16 vCPUs, summing to 4.0 min.", "r²SCAN relaxation in a fixed cell (24 atoms, 9 k-points, cell with vacuum, 4 steps): 3 s on one H100 GPU.", "r²SCAN relaxation in a fixed cell (24 atoms, 9 k-points, cell with vacuum, 6 steps): 15 s on 16 vCPUs (Intel Xeon).", "r²SCAN single point, 2 runs (24 atoms, cell with vacuum): 8 s (16 k-points) and 17 s (12 k-points) on 16 vCPUs.", "r²SCAN single point, 3 runs (8 atoms): from 5 s (54 k-points) to 8 s (80 k-points) on 4 vCPUs, summing to 20 s.", "r²SCAN relaxation in a fixed cell, 4 runs (9 k-points, cell with vacuum): from 9 s (24 atoms, 4 steps) to 21 s (40 atoms, 4 steps) on 16 vCPUs (AMD EPYC), summing to 64 s.", "r²SCAN single point, 3 runs (cell with vacuum): from 12 s (32 atoms, 12 k-points) to 35 s (32 atoms, 16 k-points) on 16 vCPUs, summing to 59 s.", "r²SCAN single point, 4 runs (24 atoms, cell with vacuum): from 13 s (6 k-points) to 18 s (9 k-points) on 4 vCPUs (AMD EPYC), summing to 59 s.", "r²SCAN single point with band energies, 3 runs (cell with vacuum): from 30 s (32 atoms, 12 k-points, bands at 29 k-points) to 38 s (32 atoms, 16 k-points, bands at 38 k-points) on 16 vCPUs (AMD EPYC), summing to 1.7 min.", "r²SCAN single point with band energies, 2 runs (8 atoms, bands at 1 k-point): 6 s (45 k-points) and 10 s (100 k-points) on 4 vCPUs (AMD EPYC).", "HSE06 single point with band energies (8 atoms, 100 k-points, bands at 2 k-points): 18 s on 16 vCPUs (AMD EPYC).", "HSE06 single point, 3 runs (24 atoms, cell with vacuum): from 26 s (4 k-points) to 34 s (9 k-points) on 16 vCPUs (AMD EPYC), summing to 92 s.", "Together these used 2.9 vCPU-hours and 3 s of an H100.", "These runs were for 3 cuts of its faces together."]}}